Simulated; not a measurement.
{"formula": "Sr4CuMn2O9", "space_group": "P1", "property": "effective masses", "method": {"name": "r²SCAN+U without spin–orbit coupling or phonons, as the bare bands' conductivity masses, averaged over each edge's carriers at 300 K", "program": "The DFT code and BoltzTraP2 26.3.1"}, "notes": ["A carrier's mass is the harmonic mean over directions.", "The distance to the next band is the least at one k-point, among the states within 0.1 eV of the edge.", "A density-of-states mass is that of one band with both spins which would hold as many carriers.", "The moments are held in their order, which a real crystal may have lost at 300 K. Another order, even of nearly the same energy, can halve or double a heavy mass.", "Values are capped at 50 mₑ. A heavier mass is only rough, and the interpolation's noise can make it far too light.", "These masses can depend strongly on the U, and with the same U two codes differed by a quarter in one of our tests. Real carriers in such a crystal may hop as small polarons, which are left out.", "The remaining notes are on the crystal's structure and ground state.", "r²SCAN+U can choose the wrong magnetic order, or give one to a crystal that really has none."], "caution": "Some of these results are doubtful; see the notes after them.", "structure": {"cell": {"a": 7.807, "b": 9.594, "c": 9.599, "alpha": 60.25, "beta": 89.84, "gamma": 89.97}, "sites": [["Sr", "1a", 0, 0, 0], ["Sr", "1a", 0, 0.3546, 0.287], ["Sr", "1a", 0.2438, 0.0285, 0.3115], ["Sr", "1a", 0.2488, 0.3067, 0.6656], ["Sr", "1a", 0.254, 0.6619, 0.9569], ["Sr", "1a", 0.4996, 0.9717, 0.9711], ["Sr", "1a", 0.5021, 0.3356, 0.333], ["Sr", "1a", 0.5029, 0.6849, 0.6262], ["Sr", "1a", 0.7469, 0.6633, 0.983], ["Sr", "1a", 0.7486, 0.3408, 0.6337], ["Sr", "1a", 0.7522, 0.9952, 0.3103], ["Sr", "1a", 0.992, 0.6378, 0.6452], ["Cu", "1a", 0.0086, 0.9424, 0.6958], ["Cu", "1a", 0.2489, 0.6679, 0.3666], ["Cu", "1a", 0.4896, 0.2769, 0.0323], ["Mn", "1a", 0.1551, 0.3369, 0.9673], ["Mn", "1a", 0.3444, 0.0052, 0.6362], ["Mn", "1a", 0.5856, 0.6697, 0.3023], ["Mn", "1a", 0.6755, 0.01, 0.6323], ["Mn", "1a", 0.8239, 0.3373, 0.9677], ["Mn", "1a", 0.9132, 0.6704, 0.299], ["O", "1a", 0.0271, 0.6771, 0.1278], ["O", "1a", 0.0574, 0.5108, 0.4559], ["O", "1a", 0.0577, 0.8224, 0.3108], ["O", "1a", 0.1995, 0.8544, 0.6257], ["O", "1a", 0.2023, 0.9856, 0.805], ["O", "1a", 0.2244, 0.1785, 0.4803], ["O", "1a", 0.2734, 0.4932, 0.7948], ["O", "1a", 0.2982, 0.1684, 0.9871], ["O", "1a", 0.2985, 0.3482, 0.1192], ["O", "1a", 0.4379, 0.8259, 0.3019], ["O", "1a", 0.4436, 0.5154, 0.4668], ["O", "1a", 0.4709, 0.6596, 0.1397], ["O", "1a", 0.5071, 0.0122, 0.4785], ["O", "1a", 0.5073, 0.1468, 0.6603], ["O", "1a", 0.5091, 0.8401, 0.7842], ["O", "1a", 0.6791, 0.3497, 0.1144], ["O", "1a", 0.6801, 0.175, 0.983], ["O", "1a", 0.7138, 0.4946, 0.7966], ["O", "1a", 0.748, 0.8254, 0.156], ["O", "1a", 0.7489, 0.6728, 0.4545], ["O", "1a", 0.751, 0.5175, 0.3091], ["O", "1a", 0.7847, 0.1816, 0.4751], ["O", "1a", 0.8178, 0.9959, 0.7945], ["O", "1a", 0.8212, 0.864, 0.6182], ["O", "1a", 0.9902, 0.1847, 0.1367], ["O", "1a", 0.9915, 0.3108, 0.8283], ["O", "1a", 0.9923, 0.4908, 0.9626]], "relaxed_in": "r²SCAN+U (U = 1.7 eV on Mn)", "starting_structure": "a calculated one from the Materials Project"}, "values": {"electron_mass_mₑ": "over 50", "electron_masses_by_direction_mₑ": {"at 7° from a": "over 50", "at 20° from the normal to the ac plane": "over 50", "at 19° from c": "over 50"}, "electron_density_of_states_mass_mₑ": 13, "effective_density_of_conduction_states_at_300_K_per_cm3": 1.2e+21, "conduction_bottom_at": "Γ", "distance_to_the_next_conduction_band_of_its_spin_eV": 0.08, "distance_to_the_conduction_bottom_of_the_other_spin_eV": 0.73, "hole_mass_mₑ": 20, "hole_masses_by_direction_mₑ": {"along a": 7.7, "at 2° from [011]": "over 50", "at 2° from [01−1]": "over 50"}, "hole_density_of_states_mass_mₑ": 7.3, "effective_density_of_valence_states_at_300_K_per_cm3": 4.9e+20, "valence_top_at": "Γ", "distance_to_the_next_valence_band_of_its_spin_eV": 0.01, "distance_to_the_valence_top_of_the_other_spin_eV": 0.64}, "ground_state": {"method": "r²SCAN+U", "program": "dft", "energy_above_hull_meV_per_atom": 0, "magnetic_order": "ferrimagnetic", "kind_of_order_is_decided_in_this_method": false}, "notes_on_the_results": {"notes": ["Electrons, whose edge lies at Γ: 230 mₑ at 7° from a, 750 at 20° from the normal to the ac plane and 1800 at 19° from c, with a harmonic mean of 490. Their density-of-states mass, that of one band with both spins which would hold as many carriers as all their valleys do, is 12.9 mₑ. At the edge's own wavevector, the next band of its spin lies 0.09 eV higher. Among the states within 0.1 eV of the edge, that vertical distance falls to about 0.08 eV. The other spin's edge lies about 0.73 eV higher.", "Holes, whose edge lies at Γ: 7.71 mₑ along a, 61 at 2° from [011] and 540 at 2° from [01−1], with a harmonic mean of 20.3. Their density-of-states mass, that of one band with both spins which would hold as many carriers as all their valleys do, is 7.30 mₑ. At the edge's own wavevector, the next band of its spin lies 0.16 eV lower. Among the states within 0.1 eV of the edge, that vertical distance falls to about 0.01 eV. The other spin's edge lies about 0.64 eV lower.", "The gap of these bands, 1.46 eV, is well under HSE06's, 3.45, but HSE06 can overstate the gaps of such compounds, so either may be the nearer.", "The remaining notes are on the crystal's structure and ground state.", "The magnetic order is undecided, since the lowest states are too close to rank with confidence.", "The gap depends on the order: in r²SCAN+U and on the same k-points, another state, with opposed spins and no net moment, has a gap that is 0.08 eV wider.", "The crystal has moments on Cu, which has no U, and in our tests on such compounds the gap in r²SCAN+U was typically a third of HSE06's."], "on_the_method": {"known_error": "We have no test on magnets or on bands as narrow as its electrons' and holes', whose masses depend strongly on the functional and the U, and whose real carriers often hop as small polarons."}}, "run_times": {"this_property": ["r²SCAN+U single point with band energies, 6 runs (48 atoms, 64 k-points, spin-polarised): from 3.1 min (bands at 61 k-points) to 6.3 min (bands at 160 k-points) on 16 vCPUs (AMD EPYC), summing to 29 min.", "BoltzTraP2, band interpolation and Boltzmann transport (48 atoms, 6 bands, 173 irreducible k-points): 3 s on 4 vCPUs (Intel Xeon).", "Together these used 7.9 vCPU-hours."]}}